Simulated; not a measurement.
{"formula": "Y2ZrSb3", "space_group": "I4/mmm", "property": "Bader charges", "method": {"name": "r²SCAN+rVV10, with Bader's analysis of the density", "program": "our DFT code", "known_error": "In our tests on over 100 crystals, our DFT code's and VASP's mean charges of an element differed by 0.01 e in the median, and by about 0.3 e at most, in perchlorates, where our DFT code's match a calculation with all the electrons."}, "notes": ["Sites are numbered by element in the order of the structure's list, and are given only where an element's atoms differ by 0.05 e or more.", "A Bader charge is not an oxidation state: in a salt it's usually smaller, and in an alloy it also counts how the atoms share the space.", "Our own script averages the atoms' charges, and gives any maximum of the density on a bond between two like atoms of a non-metal or metalloid to those atoms.", "Electrons between the atoms, as in an electride, count as an atom's unless the density has a maximum there.", "The values leave out spin–orbit coupling."], "structure": {"cell": {"a": 4.281, "c": 18.114}, "sites": [["Y", "4e", 0, 0, 0.3323], ["Zr", "2a", 0, 0, 0], ["Sb", "2b", 0, 0, 0.5], ["Sb", "4e", 0, 0, 0.1621]], "relaxed_in": "r²SCAN+rVV10", "starting_structure": "a calculated one from the Alexandria database"}, "values": {"mean_charges_e": {"Y": 1.69, "Zr": 1.57, "Sb": -1.65}, "charges_of_unlike_sites_e": {"Sb1": -1.54, "Sb2": -1.7}, "mean_basin_volumes_Å3": {"Y": 16.4, "Zr": 17.2, "Sb": 38.7}}, "ground_state": {"method": "r²SCAN+rVV10", "program": "our DFT code", "energy_above_hull_meV_per_atom": 67, "magnetic_order": "none"}, "run_times": {"this_property": ["Our DFT code, r²SCAN+rVV10 single point with Bader charges (6 atoms, 512 k-points): 19 s on 4 vCPUs (Intel Xeon)."]}}